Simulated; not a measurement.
{"material": "amorphous Al₀.₈Si₀.₂O₁.₆ on InSb", "family": "amorphous insulators on silicon, germanium and other cubic channels", "design": {"channel": "InSb", "host": "Al", "guest": "Si", "share": 0.2, "nitrogen": 0}, "what": "one periodic stack of amorphous Al₀.₈Si₀.₂O₁.₆ and InSb(001), with two interfaces", "formula": "Al64In48O140Sb40Si16", "method": "A stack is periodic, with two abrupt interfaces on InSb(001), and has no native oxide, interlayer, hydrogen or fixed charge. Both of the channel's faces end in In. The insulator has just enough extra anions to take the electrons of the faces' cut bonds. The insulator was melted and quenched between the faces by the learned potential PET-MAD, with every mass set to 25 u, under restraints that keep the channel whole, its back bonds free of anions, the anions apart and the film unpolarised. Then r²SCAN relaxed it for up to about eight steps at one k-point, with the channel's inner planes held, and lined up the two sides by the potentials at their atoms. The insulator's edges are medians over 6 cells of the glass alone, which PET-MAD quenched and r²SCAN relaxed. They are from PBE0 with 1/ε∞ of exact exchange, in one snapshot of PET-MAD's zero-point and 300 K vibrations. The channel's edges are HSE06's at r²SCAN's lattice, with the valence edge raised as spin–orbit coupling raises r²SCAN's. The code is our DFT code, but for the channel's lattice and spin–orbit shift and the glass's ε∞, which are VASP's.", "check_against_measurements": {"summary": "This method failed its check, against internal photoemission from one group on 12 channels and photoemission from seven groups on silicon. Between channels, a change in the insulator's conduction edge over the channel's valence edge was 0.68 eV off (root mean square), where 0.5 was allowed and predicting no change gives 0.70. A change of insulator was 0.69 eV off for electrons, against 0.64, and 0.87 for holes, against 0.92. Without silica, both were about twice as far off as predicting no change. Against internal photoemission, the conduction edges of insulators other than silica lay 0.5 eV too low on silicon, on average, and 0.5 eV too high on germanium. Barriers for holes were 0.7 eV too high on average, and Al₂O₃'s and HfO₂'s on silicon 0.9 to 2.3 eV too high. Nine of the alloy channels weren't compared, SiGe among them. The channel's gap, which the barrier for electrons subtracts, is unchecked, as are the density, the permittivity and the bonds.", "properties": {}}, "caveats": ["The potential feels no long-range field, and it sets where the ions near the interface end up, and so the interface's dipole. Melting eight pairs again in r²SCAN moved their mean barriers by up to 0.7 eV, and the standard errors leave that out.", "A stack has a gap if r²SCAN gives it over 0.3 eV at its one k-point. The others are averaged in, and the mean is unsound if they are the majority.", "By our own rule, a cell is partly crystallised if its cations' strongest Bragg peak is over half a perfect crystal's. Glassy ones have 0.15 to 0.4 of it, and some lie between.", "The hybrid's gaps of these glasses can miss those of real films by about 2 eV either way. Silica's is 9.9 eV against a measured 8.9 (Afanas'ev and Stesmans, 2000)."], "caution": "Some of these results are doubtful; see the notes after them.", "against_photoemission": "This very pair wasn't compared. In the check's Al₂O₃ on InSb, the insulator's conduction edge over the channel's valence edge is 0.12 eV above one group's measured value, and the barrier for holes is 0.94 eV above what follows from that group's gap of the insulator. This design may miss by another amount.", "this_stack": {"electron_barrier_ev": 3.657, "hole_barrier_ev": 3.862, "r2scan_gap_at_one_k_point_ev": 0.773}, "mean_of_all_stacks": {"electron_barrier_ev": 3.478, "hole_barrier_ev": 4.039, "percent_with_a_gap": 100.0}, "partly_crystallised": false, "strongest_bragg_peak_of_the_cations": 0.127, "mean_atom_of_the_channel_faces": {"bonds_to_insulator_anions": 2.25, "bonds_to_insulator_cations": 0.375, "bonds_along_the_face": 0.125, "share_with_under_four_bonds": 0.125}, "largest_force_left_ev_angstrom": 0.083, "quench_ps": 13.8, "structure_from_learned_potential": {"lattice_angstrom": [[13.113, 0.0, 0.0], [0.0, 13.113, 0.0], [0.0, 0.0, 35.305]], "sites_fractional": [["In", 0.0234, 0.0746, 0.4599], ["In", 0.2117, 0.2399, 0.4617], ["In", 0.0021, 0.3825, 0.475], ["In", 0.2677, 0.8026, 0.4586], ["In", 0.5599, 0.0474, 0.4592], ["In", 0.728, 0.2679, 0.4639], ["In", 0.5562, 0.4892, 0.4618], ["In", 0.7776, 0.7239, 0.4634], ["Sb", 0.1311, 0.3851, 0.411], ["Sb", 0.382, 0.1338, 0.4225], ["Sb", 0.109, 0.8948, 0.4174], ["Sb", 0.3915, 0.6381, 0.4254], ["Sb", 0.6307, 0.3744, 0.4032], ["Sb", 0.8578, 0.1395, 0.4172], ["Sb", 0.6376, 0.8678, 0.4225], ["Sb", 0.911, 0.6092, 0.42], ["In", 0.0009, 0.2534, 0.3705], ["In", 0.2567, 0.0044, 0.3729], ["In", 0.0006, 0.7509, 0.3717], ["In", 0.2665, 0.5216, 0.3727], ["In", 0.4923, 0.2445, 0.3685], ["In", 0.7479, 0.9957, 0.3718], ["In", 0.503, 0.7569, 0.3725], ["In", 0.7685, 0.5181, 0.3707], ["Sb", 0.125, 0.125, 0.325], ["Sb", 0.375, 0.375, 0.325], ["Sb", 0.125, 0.625, 0.325], ["Sb", 0.375, 0.875, 0.325], ["Sb", 0.625, 0.125, 0.325], ["Sb", 0.875, 0.375, 0.325], ["Sb", 0.625, 0.625, 0.325], ["Sb", 0.875, 0.875, 0.325], ["In", 0.0, 0.0, 0.2786], ["In", 0.25, 0.25, 0.2786], ["In", 0.0, 0.5, 0.2786], ["In", 0.25, 0.75, 0.2786], ["In", 0.5, 0.0, 0.2786], ["In", 0.75, 0.25, 0.2786], ["In", 0.5, 0.5, 0.2786], ["In", 0.75, 0.75, 0.2786], ["Sb", 0.125, 0.375, 0.2321], ["Sb", 0.375, 0.125, 0.2321], ["Sb", 0.125, 0.875, 0.2321], ["Sb", 0.375, 0.625, 0.2321], ["Sb", 0.625, 0.375, 0.2321], ["Sb", 0.875, 0.125, 0.2321], ["Sb", 0.625, 0.875, 0.2321], ["Sb", 0.875, 0.625, 0.2321], ["In", 0.0, 0.25, 0.1857], ["In", 0.25, 0.0, 0.1857], ["In", 0.0, 0.75, 0.1857], ["In", 0.25, 0.5, 0.1857], ["In", 0.5, 0.25, 0.1857], ["In", 0.75, 0.0, 0.1857], ["In", 0.5, 0.75, 0.1857], ["In", 0.75, 0.5, 0.1857], ["Sb", 0.125, 0.125, 0.1393], ["Sb", 0.375, 0.375, 0.1393], ["Sb", 0.125, 0.625, 0.1393], ["Sb", 0.375, 0.875, 0.1393], ["Sb", 0.625, 0.125, 0.1393], ["Sb", 0.875, 0.375, 0.1393], ["Sb", 0.625, 0.625, 0.1393], ["Sb", 0.875, 0.875, 0.1393], ["In", 0.9879, 0.0139, 0.0905], ["In", 0.2444, 0.2571, 0.0954], ["In", 0.9925, 0.511, 0.0902], ["In", 0.2524, 0.7438, 0.0928], ["In", 0.5067, 0.9967, 0.0953], ["In", 0.7627, 0.2407, 0.0921], ["In", 0.4916, 0.5105, 0.0938], ["In", 0.7554, 0.7438, 0.0917], ["Sb", 0.1382, 0.3929, 0.048], ["Sb", 0.3763, 0.1281, 0.0558], ["Sb", 0.1119, 0.8668, 0.0514], ["Sb", 0.3703, 0.6228, 0.0429], ["Sb", 0.6168, 0.368, 0.0556], ["Sb", 0.8815, 0.1407, 0.037], ["Sb", 0.6357, 0.8814, 0.05], ["Sb", 0.8639, 0.6206, 0.0336], ["In", 0.047, 0.2571, 0.9985], ["In", 0.2406, 0.0073, 0.0181], ["In", 0.9719, 0.7938, 0.9957], ["In", 0.2789, 0.4657, 0.9939], ["In", 0.4771, 0.2624, 0.0098], ["In", 0.739, 0.9877, 0.9919], ["In", 0.4802, 0.7835, 0.0101], ["In", 0.7195, 0.4637, 0.9977], ["Al", 0.6691, 0.427, 0.9196], ["O", 0.479, 0.1108, 0.5894], ["Al", 0.2781, 0.8701, 0.5608], ["O", 0.9671, 0.4534, 0.907], ["O", 0.5669, 0.3688, 0.8965], ["Al", 0.5198, 0.6675, 0.6643], ["O", 0.1729, 0.0363, 0.5485], ["O", 0.165, 0.4182, 0.7209], ["Al", 0.4082, 0.0001, 0.7558], ["Si", 0.7557, 0.4712, 0.4967], ["O", 0.0211, 0.2349, 0.8152], ["Si", 0.0202, 0.2627, 0.6362], ["Si", 0.3724, 0.9528, 0.9522], ["O", 0.8414, 0.7804, 0.6379], ["O", 0.6898, 0.9698, 0.858], ["Al", 0.152, 0.152, 0.7443], ["O", 0.38, 0.0433, 0.6582], ["O", 0.145, 0.9212, 0.8888], ["O", 0.4201, 0.7476, 0.7677], ["O", 0.2444, 0.3064, 0.5148], ["Si", 0.6302, 0.6005, 0.7511], ["O", 0.6145, 0.5117, 0.9544], ["O", 0.4331, 0.2818, 0.5541], ["O", 0.1725, 0.4285, 0.8048], ["O", 0.8436, 0.4022, 0.4753], ["Al", 0.6398, 0.8505, 0.8489], ["O", 0.4419, 0.4555, 0.8287], ["O", 0.4994, 0.366, 0.6964], ["O", 0.6318, 0.45, 0.5838], ["O", 0.2536, 0.0669, 0.8409], ["O", 0.2159, 0.4032, 0.5842], ["O", 0.82, 0.1793, 0.5471], ["Al", 0.5709, 0.6234, 0.9303], ["O", 0.3413, 0.2369, 0.6582], ["O", 0.7636, 0.59, 0.6044], ["O", 0.6443, 0.1394, 0.9079], ["Al", 0.158, 0.4945, 0.8488], ["O", 0.4338, 0.092, 0.8675], ["Si", 0.2431, 0.0307, 0.5112], ["O", 0.7137, 0.6216, 0.7834], ["O", 0.5921, 0.5694, 0.8817], ["Al", 0.2181, 0.6944, 0.8539], ["Al", 0.6414, 0.0053, 0.7222], ["Al", 0.7151, 0.7679, 0.7004], ["Al", 0.1549, 0.0396, 0.8712], ["O", 0.3537, 0.7656, 0.5766], ["O", 0.827, 0.7369, 0.7234], ["O", 0.6941, 0.9879, 0.551], ["O", 0.5149, 0.8446, 0.5487], ["O", 0.1623, 0.836, 0.5788], ["O", 0.8057, 0.9774, 0.6342], ["O", 0.8188, 0.201, 0.7083], ["Al", 0.1569, 0.7239, 0.7611], ["O", 0.7375, 0.0464, 0.7552], ["Al", 0.5041, 0.2667, 0.7322], ["O", 0.4224, 0.6449, 0.9139], ["Al", 0.9485, 0.1242, 0.8922], ["Al", 0.6705, 0.3225, 0.6114], ["Al", 0.4353, 0.3335, 0.6546], ["Al", 0.7912, 0.8763, 0.5485], ["Al", 0.6366, 0.8066, 0.9314], ["O", 0.7585, 0.2132, 0.6261], ["O", 0.2591, 0.1963, 0.5885], ["Al", 0.9434, 0.9622, 0.94], ["Al", 0.2455, 0.8653, 0.7002], ["O", 0.8363, 0.167, 0.8635], ["Al", 0.7284, 0.6279, 0.8784], ["O", 0.3285, 0.9445, 0.7243], ["O", 0.0858, 0.0515, 0.7704], ["Si", 0.0445, 0.3528, 0.9088], ["O", 0.094, 0.3431, 0.9505], ["Al", 0.5392, 0.8149, 0.7648], ["O", 0.4485, 0.4702, 0.5007], ["O", 0.6543, 0.1389, 0.4929], ["O", 0.5732, 0.9533, 0.62], ["O", 0.223, 0.7499, 0.8051], ["O", 0.8125, 0.2463, 0.7892], ["Al", 0.8802, 0.2643, 0.8301], ["Si", 0.3446, 0.1339, 0.6857], ["O", 0.8782, 0.5975, 0.8614], ["O", 0.6534, 0.7139, 0.6592], ["O", 0.6633, 0.3877, 0.4982], ["O", 0.559, 0.8113, 0.8892], ["Al", 0.6035, 0.4543, 0.6828], ["O", 0.8976, 0.8923, 0.5762], ["O", 0.1828, 0.0663, 0.4733], ["O", 0.3529, 0.7532, 0.8539], ["Al", 0.2289, 0.0637, 0.5924], ["O", 0.3968, 0.369, 0.976], ["O", 0.2672, 0.5301, 0.5277], ["O", 0.2047, 0.138, 0.9031], ["O", 0.7973, 0.8253, 0.5046], ["Al", 0.3193, 0.2245, 0.5426], ["Al", 0.9488, 0.1766, 0.6986], ["O", 0.3714, 0.8667, 0.9207], ["O", 0.5489, 0.7342, 0.9601], ["O", 0.7941, 0.3765, 0.5923], ["O", 0.7943, 0.5123, 0.5374], ["Si", 0.3318, 0.5556, 0.9102], ["O", 0.2823, 0.9067, 0.5101], ["Al", 0.252, 0.3058, 0.6202], ["O", 0.1378, 0.2987, 0.6477], ["O", 0.9991, 0.7896, 0.8648], ["O", 0.7652, 0.4921, 0.8947], ["O", 0.5438, 0.5325, 0.646], ["O", 0.0661, 0.4397, 0.5207], ["Si", 0.0826, 0.8186, 0.8968], ["O", 0.3362, 0.1109, 0.5166], ["O", 0.9062, 0.9119, 0.7505], ["O", 0.4004, 0.2344, 0.9083], ["O", 0.6997, 0.6876, 0.9221], ["O", 0.4154, 0.5125, 0.574], ["O", 0.9857, 0.2501, 0.8991], ["O", 0.1229, 0.3778, 0.8717], ["Al", 0.6828, 0.9797, 0.6511], ["Al", 0.3764, 0.0358, 0.8286], ["O", 0.0935, 0.6107, 0.8419], ["O", 0.8914, 0.93, 0.9842], ["O", 0.9785, 0.0459, 0.7063], ["O", 0.1552, 0.0162, 0.6293], ["Al", 0.7168, 0.2179, 0.6752], ["O", 0.5455, 0.6649, 0.583], ["O", 0.3799, 0.9277, 0.8006], ["O", 0.2531, 0.7423, 0.7255], ["O", 0.5322, 0.5443, 0.7678], ["Al", 0.1882, 0.4212, 0.5349], ["O", 0.4399, 0.7545, 0.6432], ["O", 0.7276, 0.7377, 0.8485], ["Si", 0.8195, 0.9653, 0.7776], ["O", 0.7282, 0.3407, 0.9507], ["Al", 0.7454, 0.0675, 0.8825], ["O", 0.3418, 0.4073, 0.6343], ["O", 0.6327, 0.2306, 0.735], ["Al", 0.0364, 0.9512, 0.7378], ["O", 0.2096, 0.234, 0.7769], ["Al", 0.4547, 0.3403, 0.9302], ["O", 0.0038, 0.1454, 0.651], ["O", 0.2579, 0.5461, 0.9455], ["Al", 0.1598, 0.092, 0.9466], ["Al", 0.9745, 0.6786, 0.8399], ["O", 0.5589, 0.8245, 0.812], ["O", 0.2544, 0.999, 0.9576], ["O", 0.3334, 0.9713, 0.589], ["O", 0.2854, 0.265, 0.8384], ["O", 0.114, 0.6024, 0.7602], ["Al", 0.7706, 0.7312, 0.801], ["Al", 0.3146, 0.1773, 0.876], ["O", 0.8867, 0.0402, 0.8029], ["O", 0.128, 0.9373, 0.6997], ["Al", 0.5354, 0.5372, 0.5963], ["Al", 0.8471, 0.2482, 0.5873], ["Al", 0.7514, 0.1909, 0.7533], ["Al", 0.5062, 0.468, 0.8691], ["O", 0.4361, 0.1566, 0.7164], ["Al", 0.428, 0.7745, 0.8942], ["O", 0.0505, 0.2259, 0.474], ["O", 0.0579, 0.811, 0.7508], ["O", 0.6153, 0.729, 0.7361], ["O", 0.2337, 0.8227, 0.6512], ["O", 0.6533, 0.089, 0.6804], ["Al", 0.3179, 0.7333, 0.6271], ["O", 0.8575, 0.0287, 0.9103], ["Si", 0.5116, 0.224, 0.5806], ["O", 0.4533, 0.0422, 0.9441], ["Al", 0.0564, 0.0193, 0.6652], ["O", 0.3228, 0.5388, 0.7605], ["Al", 0.9262, 0.7744, 0.7518], ["O", 0.6871, 0.9168, 0.9456], ["O", 0.8801, 0.392, 0.8438], ["Al", 0.1885, 0.4954, 0.7592], ["Si", 0.3883, 0.5434, 0.5283], ["O", 0.2676, 0.6141, 0.6221], ["O", 0.2652, 0.5649, 0.8698], ["Si", 0.8851, 0.8876, 0.6217], ["O", 0.1684, 0.7314, 0.898], ["O", 0.7551, 0.8657, 0.7902], ["O", 0.0322, 0.0632, 0.9333], ["Al", 0.4424, 0.0092, 0.6173], ["Al", 0.7373, 0.7155, 0.6181], ["O", 0.0028, 0.9066, 0.6395], ["O", 0.6828, 0.9011, 0.6936], ["O", 0.5353, 0.9505, 0.7462], ["Al", 0.0055, 0.0972, 0.8084], ["O", 0.7063, 0.8077, 0.5814], ["Al", 0.4999, 0.1308, 0.9117], ["O", 0.4243, 0.326, 0.7683], ["Al", 0.3634, 0.6575, 0.7357], ["Si", 0.4667, 0.7343, 0.5586], ["O", 0.0327, 0.0707, 0.856], ["O", 0.5285, 0.2936, 0.6202], ["Al", 0.6731, 0.215, 0.9501], ["Al", 0.3536, 0.7972, 0.807], ["O", 0.0547, 0.2286, 0.7244], ["Al", 0.1512, 0.297, 0.8195], ["O", 0.6633, 0.5367, 0.7138], ["O", 0.9684, 0.3222, 0.6725], ["Si", 0.8797, 0.4767, 0.8757], ["O", 0.0135, 0.8423, 0.9363], ["Al", 0.7014, 0.1255, 0.5409], ["Al", 0.6106, 0.9007, 0.5755], ["Al", 0.1338, 0.8787, 0.6227], ["O", 0.5403, 0.2427, 0.9556], ["O", 0.677, 0.3515, 0.6631], ["O", 0.1538, 0.1402, 0.9924], ["O", 0.2352, 0.1302, 0.7066], ["O", 0.9765, 0.2727, 0.595], ["O", 0.6311, 0.225, 0.5677], ["O", 0.9076, 0.7171, 0.7975], ["O", 0.7022, 0.5701, 0.4755], ["Al", 0.0903, 0.338, 0.6973], ["O", 0.4294, 0.6624, 0.5227], ["O", 0.3857, 0.9049, 0.9951], ["Al", 0.3391, 0.2376, 0.7919], ["O", 0.7249, 0.1411, 0.9851], ["Al", 0.4308, 0.4684, 0.781], ["Al", 0.2982, 0.5018, 0.6025], ["O", 0.4051, 0.4555, 0.9052], ["O", 0.451, 0.6275, 0.7027], ["Si", 0.7531, 0.49, 0.5796], ["O", 0.397, 0.1136, 0.7871]]}, "structure_after_r2scan": {"lattice_angstrom": [[13.113, 0.0, 0.0], [0.0, 13.113, 0.0], [0.0, 0.0, 35.305]], "sites_fractional": [["In", 0.0179, 0.0585, 0.4622], ["In", 0.2069, 0.2242, 0.4631], ["In", 0.9953, 0.3641, 0.4785], ["In", 0.2634, 0.7895, 0.4573], ["In", 0.5515, 0.0334, 0.4588], ["In", 0.7191, 0.2553, 0.4633], ["In", 0.5477, 0.4807, 0.4616], ["In", 0.7685, 0.7125, 0.4626], ["Sb", 0.1273, 0.3753, 0.4144], ["Sb", 0.3783, 0.1271, 0.4226], ["Sb", 0.1055, 0.8856, 0.417], ["Sb", 0.3898, 0.6295, 0.4249], ["Sb", 0.6266, 0.3672, 0.4031], ["Sb", 0.8574, 0.1326, 0.4184], ["Sb", 0.6347, 0.8593, 0.4218], ["Sb", 0.9075, 0.6019, 0.4204], ["In", 0.9979, 0.2498, 0.3712], ["In", 0.2528, 0.9995, 0.373], ["In", 0.9937, 0.7436, 0.3712], ["In", 0.2582, 0.5119, 0.3737], ["In", 0.4872, 0.239, 0.3682], ["In", 0.7456, 0.9932, 0.3722], ["In", 0.4985, 0.7525, 0.372], ["In", 0.7644, 0.5129, 0.3711], ["Sb", 0.125, 0.125, 0.325], ["Sb", 0.375, 0.375, 0.325], ["Sb", 0.125, 0.625, 0.325], ["Sb", 0.375, 0.875, 0.325], ["Sb", 0.625, 0.125, 0.325], ["Sb", 0.875, 0.375, 0.325], ["Sb", 0.625, 0.625, 0.325], ["Sb", 0.875, 0.875, 0.325], ["In", 0.0, 0.0, 0.2786], ["In", 0.25, 0.25, 0.2786], ["In", 0.0, 0.5, 0.2786], ["In", 0.25, 0.75, 0.2786], ["In", 0.5, 0.0, 0.2786], ["In", 0.75, 0.25, 0.2786], ["In", 0.5, 0.5, 0.2786], ["In", 0.75, 0.75, 0.2786], ["Sb", 0.125, 0.375, 0.2321], ["Sb", 0.375, 0.125, 0.2321], ["Sb", 0.125, 0.875, 0.2321], ["Sb", 0.375, 0.625, 0.2321], ["Sb", 0.625, 0.375, 0.2321], ["Sb", 0.875, 0.125, 0.2321], ["Sb", 0.625, 0.875, 0.2321], ["Sb", 0.875, 0.625, 0.2321], ["In", 0.0, 0.25, 0.1857], ["In", 0.25, 0.0, 0.1857], ["In", 0.0, 0.75, 0.1857], ["In", 0.25, 0.5, 0.1857], ["In", 0.5, 0.25, 0.1857], ["In", 0.75, 0.0, 0.1857], ["In", 0.5, 0.75, 0.1857], ["In", 0.75, 0.5, 0.1857], ["Sb", 0.125, 0.125, 0.1393], ["Sb", 0.375, 0.375, 0.1393], ["Sb", 0.125, 0.625, 0.1393], ["Sb", 0.375, 0.875, 0.1393], ["Sb", 0.625, 0.125, 0.1393], ["Sb", 0.875, 0.375, 0.1393], ["Sb", 0.625, 0.625, 0.1393], ["Sb", 0.875, 0.875, 0.1393], ["In", 0.9927, 0.0086, 0.0913], ["In", 0.2447, 0.2565, 0.0953], ["In", 0.9946, 0.5079, 0.0895], ["In", 0.2524, 0.7421, 0.0925], ["In", 0.5077, 0.9947, 0.0956], ["In", 0.767, 0.2354, 0.092], ["In", 0.4974, 0.5045, 0.0936], ["In", 0.7557, 0.7411, 0.0909], ["Sb", 0.1354, 0.386, 0.0467], ["Sb", 0.3723, 0.1215, 0.0555], ["Sb", 0.1084, 0.8583, 0.0501], ["Sb", 0.3715, 0.6165, 0.0439], ["Sb", 0.6149, 0.3555, 0.0544], ["Sb", 0.8802, 0.1248, 0.0382], ["Sb", 0.6319, 0.8763, 0.0497], ["Sb", 0.8598, 0.6117, 0.0329], ["In", 0.039, 0.2451, 0.9999], ["In", 0.2356, 0.0007, 0.0179], ["In", 0.9648, 0.7822, 0.9955], ["In", 0.2816, 0.4611, 0.9954], ["In", 0.4756, 0.25, 0.008], ["In", 0.7355, 0.9817, 0.9919], ["In", 0.477, 0.777, 0.01], ["In", 0.7123, 0.4539, 0.9958], ["Al", 0.6564, 0.4138, 0.9181], ["O", 0.4762, 0.0886, 0.5886], ["Al", 0.2737, 0.8492, 0.5605], ["O", 0.9516, 0.437, 0.9074], ["O", 0.5545, 0.3555, 0.895], ["Al", 0.5147, 0.6479, 0.6643], ["O", 0.1668, 0.0204, 0.5487], ["O", 0.1517, 0.4019, 0.7204], ["Al", 0.4009, 0.9852, 0.7552], ["Si", 0.7488, 0.4588, 0.4964], ["O", 0.0133, 0.2175, 0.8145], ["Si", 0.0151, 0.2413, 0.6353], ["Si", 0.364, 0.9416, 0.9522], ["O", 0.8409, 0.7576, 0.6358], ["O", 0.6839, 0.9517, 0.8579], ["Al", 0.1438, 0.1324, 0.7435], ["O", 0.3745, 0.0234, 0.6573], ["O", 0.1362, 0.9042, 0.8875], ["O", 0.4112, 0.7286, 0.7682], ["O", 0.2371, 0.288, 0.5168], ["Si", 0.6214, 0.5807, 0.751], ["O", 0.6035, 0.4982, 0.9534], ["O", 0.4279, 0.2621, 0.5549], ["O", 0.1618, 0.4118, 0.8045], ["O", 0.8386, 0.3925, 0.4751], ["Al", 0.6306, 0.8341, 0.8488], ["O", 0.4287, 0.4394, 0.8277], ["O", 0.4965, 0.3421, 0.6966], ["O", 0.6271, 0.4285, 0.5846], ["O", 0.2442, 0.0504, 0.8412], ["O", 0.2113, 0.3833, 0.5861], ["O", 0.8153, 0.1607, 0.5455], ["Al", 0.5595, 0.6108, 0.9298], ["O", 0.3359, 0.2158, 0.6591], ["O", 0.7575, 0.5687, 0.6057], ["O", 0.635, 0.1258, 0.9058], ["Al", 0.1488, 0.4784, 0.8486], ["O", 0.424, 0.079, 0.8671], ["Si", 0.2384, 0.0141, 0.5119], ["O", 0.704, 0.6022, 0.7836], ["O", 0.5794, 0.5558, 0.8807], ["Al", 0.2074, 0.6791, 0.8538], ["Al", 0.6325, 0.988, 0.7219], ["Al", 0.7054, 0.7491, 0.7012], ["Al", 0.1446, 0.0241, 0.8714], ["O", 0.3485, 0.7441, 0.5764], ["O", 0.8184, 0.7176, 0.7228], ["O", 0.6879, 0.9696, 0.5508], ["O", 0.5107, 0.822, 0.5483], ["O", 0.1577, 0.8173, 0.5788], ["O", 0.7996, 0.954, 0.635], ["O", 0.8109, 0.1804, 0.7077], ["Al", 0.148, 0.7065, 0.7612], ["O", 0.7303, 0.027, 0.7545], ["Al", 0.4959, 0.244, 0.7332], ["O", 0.4127, 0.6323, 0.9139], ["Al", 0.9389, 0.1094, 0.8916], ["Al", 0.6664, 0.3016, 0.6106], ["Al", 0.432, 0.3099, 0.6549], ["Al", 0.786, 0.8595, 0.5485], ["Al", 0.6296, 0.7924, 0.9318], ["O", 0.7561, 0.1926, 0.6245], ["O", 0.2551, 0.176, 0.5897], ["Al", 0.9348, 0.9485, 0.9397], ["Al", 0.2388, 0.8466, 0.7003], ["O", 0.8272, 0.1495, 0.8619], ["Al", 0.7142, 0.6121, 0.8777], ["O", 0.3229, 0.9257, 0.7237], ["O", 0.0776, 0.033, 0.77], ["Si", 0.0316, 0.3381, 0.9087], ["O", 0.0793, 0.3265, 0.9504], ["Al", 0.5296, 0.7971, 0.7649], ["O", 0.4406, 0.449, 0.5002], ["O", 0.6486, 0.123, 0.4923], ["O", 0.5675, 0.9318, 0.6199], ["O", 0.2142, 0.7333, 0.805], ["O", 0.8089, 0.2273, 0.7878], ["Al", 0.8724, 0.248, 0.8294], ["Si", 0.3376, 0.1112, 0.6858], ["O", 0.8709, 0.5808, 0.8602], ["O", 0.6487, 0.6948, 0.6592], ["O", 0.6565, 0.3755, 0.4976], ["O", 0.5504, 0.7977, 0.8895], ["Al", 0.5998, 0.4316, 0.6828], ["O", 0.893, 0.8775, 0.5757], ["O", 0.1795, 0.0505, 0.4738], ["O", 0.3429, 0.74, 0.8543], ["Al", 0.224, 0.0434, 0.5927], ["O", 0.3937, 0.3594, 0.9758], ["O", 0.2612, 0.5094, 0.529], ["O", 0.1933, 0.1242, 0.9025], ["O", 0.7931, 0.8096, 0.5046], ["Al", 0.3134, 0.2061, 0.5438], ["Al", 0.9415, 0.1576, 0.6975], ["O", 0.3631, 0.8534, 0.9215], ["O", 0.5401, 0.7211, 0.9601], ["O", 0.7906, 0.3567, 0.5913], ["O", 0.7853, 0.4972, 0.5377], ["Si", 0.3218, 0.5433, 0.9102], ["O", 0.277, 0.8904, 0.5105], ["Al", 0.2479, 0.2849, 0.6216], ["O", 0.1316, 0.2784, 0.6481], ["O", 0.99, 0.7734, 0.8638], ["O", 0.7524, 0.4779, 0.8926], ["O", 0.5391, 0.512, 0.6467], ["O", 0.058, 0.4218, 0.5244], ["Si", 0.0724, 0.803, 0.8962], ["O", 0.3319, 0.0933, 0.5176], ["O", 0.8972, 0.8933, 0.7487], ["O", 0.3861, 0.2223, 0.9075], ["O", 0.689, 0.672, 0.9214], ["O", 0.4111, 0.4903, 0.5744], ["O", 0.973, 0.2358, 0.8978], ["O", 0.111, 0.3656, 0.8725], ["Al", 0.6763, 0.9579, 0.6511], ["Al", 0.367, 0.0194, 0.8287], ["O", 0.0855, 0.5953, 0.8413], ["O", 0.8868, 0.9186, 0.9846], ["O", 0.9717, 0.027, 0.7055], ["O", 0.1513, 0.9953, 0.6296], ["Al", 0.7143, 0.1952, 0.6728], ["O", 0.5414, 0.6427, 0.5829], ["O", 0.3709, 0.9116, 0.8003], ["O", 0.2446, 0.7244, 0.7257], ["O", 0.5229, 0.5235, 0.7668], ["Al", 0.1813, 0.402, 0.5372], ["O", 0.438, 0.7364, 0.6421], ["O", 0.7171, 0.7209, 0.8478], ["Si", 0.8117, 0.9458, 0.7765], ["O", 0.717, 0.3283, 0.9489], ["Al", 0.7364, 0.0528, 0.8815], ["O", 0.3395, 0.3857, 0.6352], ["O", 0.6215, 0.2055, 0.7385], ["Al", 0.0281, 0.9322, 0.7372], ["O", 0.2006, 0.2166, 0.7756], ["Al", 0.4427, 0.3277, 0.9289], ["O", 0.9981, 0.124, 0.6497], ["O", 0.25, 0.534, 0.946], ["Al", 0.1505, 0.0806, 0.9465], ["Al", 0.966, 0.6617, 0.8392], ["O", 0.5506, 0.807, 0.8119], ["O", 0.2464, 0.9883, 0.9574], ["O", 0.3283, 0.9508, 0.5886], ["O", 0.2732, 0.2491, 0.8376], ["O", 0.1047, 0.5855, 0.76], ["Al", 0.7614, 0.7127, 0.8006], ["Al", 0.303, 0.162, 0.8753], ["O", 0.8797, 0.0191, 0.8021], ["O", 0.1208, 0.9165, 0.6996], ["Al", 0.5307, 0.5159, 0.5969], ["Al", 0.8438, 0.2286, 0.5858], ["Al", 0.7441, 0.1711, 0.753], ["Al", 0.4935, 0.4544, 0.868], ["O", 0.4286, 0.1317, 0.7172], ["Al", 0.4187, 0.7621, 0.8944], ["O", 0.0463, 0.2096, 0.4763], ["O", 0.0487, 0.793, 0.7511], ["O", 0.6061, 0.7095, 0.7362], ["O", 0.2298, 0.8023, 0.6514], ["O", 0.6475, 0.0699, 0.6793], ["Al", 0.315, 0.7136, 0.6275], ["O", 0.8472, 0.0164, 0.9109], ["Si", 0.5074, 0.2027, 0.5805], ["O", 0.4446, 0.0308, 0.9437], ["Al", 0.0504, 0.9993, 0.6649], ["O", 0.313, 0.5205, 0.7596], ["Al", 0.9172, 0.7559, 0.7513], ["O", 0.685, 0.8981, 0.9478], ["O", 0.869, 0.3754, 0.8431], ["Al", 0.1778, 0.4781, 0.7587], ["Si", 0.3825, 0.5213, 0.5289], ["O", 0.267, 0.5934, 0.6233], ["O", 0.2555, 0.5508, 0.8698], ["Si", 0.881, 0.8673, 0.6211], ["O", 0.1577, 0.7153, 0.898], ["O", 0.7471, 0.8462, 0.7889], ["O", 0.0241, 0.0486, 0.9326], ["Al", 0.4375, 0.9883, 0.6167], ["Al", 0.7332, 0.6955, 0.6181], ["O", 0.9981, 0.8866, 0.639], ["O", 0.6736, 0.882, 0.694], ["O", 0.5274, 0.9321, 0.7462], ["Al", 0.9967, 0.0792, 0.8078], ["O", 0.7021, 0.7889, 0.5814], ["Al", 0.4891, 0.1208, 0.9113], ["O", 0.4143, 0.3074, 0.7677], ["Al", 0.3543, 0.6398, 0.7357], ["Si", 0.4619, 0.7123, 0.5588], ["O", 0.0226, 0.0542, 0.8556], ["O", 0.5248, 0.2698, 0.6205], ["Al", 0.6627, 0.2023, 0.9478], ["Al", 0.3445, 0.7812, 0.8071], ["O", 0.0468, 0.2089, 0.7238], ["Al", 0.1411, 0.2795, 0.8178], ["O", 0.6561, 0.5166, 0.7138], ["O", 0.9599, 0.2989, 0.6715], ["Si", 0.8682, 0.4612, 0.8747], ["O", 0.0031, 0.8277, 0.9353], ["Al", 0.6966, 0.1068, 0.5399], ["Al", 0.6051, 0.8806, 0.575], ["Al", 0.1295, 0.8583, 0.6229], ["O", 0.5287, 0.2283, 0.9524], ["O", 0.6736, 0.3291, 0.6626], ["O", 0.146, 0.1293, 0.9922], ["O", 0.2276, 0.109, 0.7063], ["O", 0.9726, 0.2529, 0.5941], ["O", 0.6265, 0.2058, 0.5672], ["O", 0.898, 0.6992, 0.7969], ["O", 0.6955, 0.559, 0.4758], ["Al", 0.0803, 0.3187, 0.697], ["O", 0.4251, 0.6396, 0.5232], ["O", 0.3789, 0.8962, 0.9954], ["Al", 0.3287, 0.2205, 0.7917], ["O", 0.7029, 0.1311, 0.9849], ["Al", 0.4202, 0.4496, 0.7799], ["Al", 0.2952, 0.4805, 0.6038], ["O", 0.3942, 0.443, 0.9047], ["O", 0.4412, 0.6127, 0.7021], ["Si", 0.7481, 0.4703, 0.5798], ["O", 0.3873, 0.0974, 0.7873]]}, "definitions": "The barrier for holes is the channel's valence edge less the insulator's, and that for electrons is the insulator's conduction edge less the channel's. By our own rule, the glass's valence edge passes over one filled level for every 20 anions, which in oxides usually puts it 0.2 to 0.7 eV under the highest, and with nitrogen can put it further. Its conduction edge passes over up to as many empty levels that are spread over fewer than ten atoms.", "notes_on_the_results": {"caveats": ["The channel has next to no gap in this calculation, and any that the real one has would lower the barrier for electrons."]}, "run_times": ["r²SCAN and HSE06 on the channel's crystal in our DFT code (8 atoms): 59 s on 16 vCPUs (AMD EPYC).", "melt, quench and vibrations of the glass with PET-MAD, 6 runs (117 atoms): 1,820 to 1,961 s each on 4 vCPUs (AMD EPYC).", "r²SCAN relaxation of the glass in our DFT code, 6 runs (117 atoms): 81 to 266 s each on 16 vCPUs (AMD EPYC).", "levels of the glass in our DFT code, once with HSE06 and twice with dielectric-dependent PBE0, 6 runs (117 atoms): 115 to 319 s each on 16 vCPUs (AMD EPYC).", "melt and quench of the insulator on the channel with PET-MAD, 10 runs (308 atoms): 777 to 3,212 s each on 16 vCPUs (AMD EPYC, Intel Xeon).", "r²SCAN relaxation of the stack in our DFT code, 10 runs (308 atoms): 251 to 1,322 s each on 16 vCPUs (AMD EPYC, Intel Xeon)."]}